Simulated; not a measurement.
{"formula": "NbFeCoAl", "space_group": "F-43m", "property": "relaxed structure and formation energy", "method": {"name": "r²SCAN", "program": "dft", "known_error": "On magnetic metals in our tests, it missed measured formation enthalpies by 0.08 eV per atom and volumes by 2% on average. Its competing phases and elements may have used any of our builds. Put on one zero, their energies agreed within 0.13 meV per atom in nine of ten, but about one magnetic run in fifty ended in another state."}, "notes": ["A learned potential took the relaxation's first steps, and DFT finished it. No distortion of lower symmetry was looked for, except any that an order of spins or orbitals brings, so the crystal may be unstable against one.", "The hull is built from a list of measured and predicted phases of these elements, in the same method. Most of those were relaxed by a learned potential and then loosely by DFT, which in a few left the potential's cell as it was.", "In our tests the cohesive energies of 22 transition metals missed by 0.4 eV per atom on average, and a compound carries its elements' errors in proportion.", "The states at the Fermi level are averaged over about 0.1 eV.", "Our list of phases has no other structure of this formula, so none was compared.", "r²SCAN puts the magnetic metals Cr, Fe and Co too low in energy beside many of their compounds, so one that has been made can seem unstable, most of all where that element is among its competing phases. In our tests, the formation energies of CoSb, Co₂P, Zr₂Co, HfCo₂, FeGe, FeSi and Cr₃Si lay about 0.1 to 0.2 eV per atom above measured ones, but those of Pt's alloys with Cr or Fe (CrPt₃, FePt, FePt₃ and Fe₃Pt) lay about as far below.", "r²SCAN can give a metal moments that are too large, or that the real one lacks, and can choose the wrong order."], "caution": "Some of these results are doubtful; see the notes after them.", "structure": {"cell": {"a": 5.952}, "sites": [["Nb", "4a", 0, 0, 0], ["Fe", "4c", 0.25, 0.25, 0.25], ["Co", "4d", 0.75, 0.75, 0.75], ["Al", "4b", 0.5, 0.5, 0.5]], "relaxed_in": "r²SCAN", "before_relaxation": {"source": "a calculated one from the Open Quantum Materials Database", "space_group": "F-43m", "cell": {"a": 5.93}, "sites": [["Nb", "4a", 0, 0, 0], ["Fe", "4c", 0.25, 0.25, 0.25], ["Co", "4d", 0.75, 0.75, 0.75], ["Al", "4b", 0.5, 0.5, 0.5]]}}, "values": {"formation_energy_eV_per_atom": -0.333, "energy_above_hull_meV_per_atom": 14, "cohesive_energy_eV_per_atom": 5.19, "band_gap_eV": 0.0, "states_at_fermi_level_per_eV_per_atom": 0.29, "unenhanced_sommerfeld_coefficient_mJ_per_K2_per_mol_of_atoms": 0.69, "density_g_per_cm3": 7.39, "volume_Å3_per_atom": 13.18, "magnetic_order": "antiferromagnetic", "kind_of_order_is_decided_in_this_method": true, "net_moment_μB_per_formula_unit": 0.0, "dimensions_of_bonding": 3, "is_polar": false, "nearest_neighbours_Å": {"Fe–Al": 2.58, "Nb–Co": 2.58, "Nb–Fe": 2.58}, "neighbours": {"Nb": "4 Fe at 2.58 Å, 4 Co at 2.58 Å and 6 Al at 2.98 Å", "Fe": "4 Al at 2.58 Å, 4 Nb at 2.58 Å and 6 Co at 2.98 Å", "Co": "4 Nb at 2.58 Å, 4 Al at 2.58 Å and 6 Fe at 2.98 Å", "Al": "4 Fe at 2.58 Å, 4 Co at 2.58 Å and 6 Nb at 2.98 Å"}, "lowest_mixture_of_other_formulas": [{"formula": "Co2NbAl", "space_group": "Fm-3m", "share_of_atoms": 0.5, "formation_energy_eV_per_atom": -0.458, "structure_is_from": "the Materials Project"}, {"formula": "Nb2Fe3Al", "space_group": "P6_3/mmc", "share_of_atoms": 0.25, "formation_energy_eV_per_atom": -0.202, "structure_is_from": "Alexandria"}, {"formula": "Fe5Al", "space_group": "C2/m", "share_of_atoms": 0.125, "formation_energy_eV_per_atom": -0.138, "structure_is_by_analogy": true}, {"formula": "Nb2FeAl3", "space_group": "P6_3/mmc", "share_of_atoms": 0.125, "formation_energy_eV_per_atom": -0.408, "structure_is_from": "Alexandria"}], "energy_above_that_mixture_meV_per_atom": 14}, "notes_on_the_results": {"notes": ["The formation energy is relative to bcc Nb, ferromagnetic bcc Fe, ferromagnetic fcc Co (lower in r²SCAN than its usual form) and fcc Al.", "In its magnetic order, a distortion strains the crystal by up to 2.2%, which is averaged out in the structure that is given.", "Its electrons could fill whole bands, but these overlap the next by at least 1.37 eV."]}, "run_times": {"relaxation_and_ground_state": ["The learned potential PET-OMat, first guess at the structure, which DFT may not use (4 atoms): 9 s on 4 vCPUs (AMD EPYC).", "r²SCAN single point, 16 runs: from 4 s (4 atoms, 1,024 k-points, light settings) to 39 s (8 atoms, 768 k-points, spin-polarised) on 4 vCPUs (AMD EPYC), summing to 4.7 min.", "r²SCAN single point, 2 runs (16 atoms, 256 k-points, spin-polarised, light settings): 15 to 18 s each on 16 vCPUs (AMD EPYC).", "r²SCAN relaxation, 3 runs (4 atoms, 9×9×9 k-mesh, spin-polarised): from 8 s (4 steps) to 17 s (7 steps) on 4 vCPUs (AMD EPYC), summing to 38 s.", "r²SCAN relaxation, 6 runs (spin-polarised): from 6 s (4 atoms, 16×16×16 k-mesh, 2 steps) to 16 s (8 atoms, 360 k-points, 6 steps) on 16 vCPUs, summing to 80 s.", "r²SCAN single point, 2 runs (4 atoms, spin-polarised, light settings): 11 s (9×9×9 k-mesh) and 15 s (1,024 k-points) on 4 vCPUs (AMD EPYC).", "r²SCAN single point with band energies (8 atoms, 768 k-points, bands at 207 k-points, spin-polarised): 20 s on 16 vCPUs (AMD EPYC).", "Together these used 59 vCPU-minutes."]}}